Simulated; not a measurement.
{"material": "amorphous Y₀.₉Ti₀.₁O₁.₅₅ on 4H-SiC", "family": "amorphous insulators on GaN and silicon carbide", "design": {"channel": "4H-SiC", "host": "Y", "guest": "Ti", "share": 0.1, "nitrogen": 0}, "what": "band alignment of amorphous Y₀.₉Ti₀.₁O₁.₅₅ on 4H-SiC(0001)", "method": "The line-up is the mean of the stacks that pass their tests, in r²SCAN, and the insulator's edges are the median of 4 vibrating cells in dielectric-dependent PBE0. All were quenched with the learned potential PET-MAD. The channel's edges are HSE06's, with spin–orbit coupling. The code is our DFT code, but for the channel's lattice and spin–orbit shift and the permittivity, which are VASP's. The interfaces are abrupt, with no interlayer. A stack has a gap if r²SCAN gives it over 0.3 eV at its one k-point. The others are averaged in, and the barriers are unsound if they are the majority. VASP is version 6.6.1, in our patched build r9 for the channel, and its unpatched build for the permittivity. Stacks and cells of the glass are tested by their structures, with limits of our own, and those that fail are left out of the means. A stack fails if no chain of bonds leads through its insulator, if it holds a molecule of N₂, or if it partly crystallised. A cell of the glass fails for either of the last two reasons, and also counts as partly crystallised if neighbouring cations' bond-order vectors q₆ overlap by over 0.5 on average. One with a bond between two anions is also run in r²SCAN on 2×2×2 k-points, and fails unless it has a gap of at least 0.5 eV there. Any that fail several tests are counted under only one. The method's own check against measurements was made without these tests. Here fewer than three stacks passed, which is too few for a mean. In 2 of the 4 cells of the glass that count, the conduction edge passes over a different number of empty levels in the snapshot than at rest, so its shift with the vibrations is partly a change of level. The optical permittivity is from r²SCAN in VASP.", "check_against_measurements": {"summary": "Barriers for holes were compared with 18 photoemission values from three groups, mostly of simple oxides on GaN. A change of insulator within one group's values was 0.63 eV off, against 1.03 eV for predicting no change, but among the metal oxides alone it was hardly better than predicting no change. Barriers for electrons failed the same check (1.6 eV off, no better than no change), and oxynitrides, the interface's own dipole and the other properties are unchecked.", "properties": {"barrier for holes": {"bar": "missed, with an error in a change of 0.63 eV, where 0.5 was allowed and predicting no change gives 1.03", "least_change_taken_as_resolved": "0.65 eV"}}, "failed": {"barrier for electrons": "an error in a change of 1.63 eV, against a bar of 0.50 and 1.60 for predicting no change"}}, "known_limit": "Against 12 measured cases on GaN and SiC, ten of this method's conduction edges were within about 0.8 eV, as often high as low. MgO's was about 3 eV too low, and that of an oxide of Al and Ti 1.5 eV too high. So a change in the barrier for electrons between insulators was no better than predicting none.", "caveats": ["By our own rule, a cell is partly crystallised if its cations' strongest Bragg peak is over half a perfect crystal's. Glassy ones have 0.15 to 0.4 of it, and some lie between.", "The hybrid's gaps of these glasses can miss those of real films by about 2 eV either way. Silica's is 9.9 eV against a measured 8.9 (Afanas'ev and Stesmans, 2000), and MgO's barriers on GaN are 2.3 eV for holes and 0.1 for electrons, against a measured 1.2 and 2.8 (Supardan and colleagues, 2019)."], "percent_of_stacks_with_a_gap": null, "channel_gap_ev": 3.137, "values": {"electron_barrier_ev": null, "hole_barrier_ev": null, "insulator_gap_ev": 5.747, "density_g_cm3": 4.87, "optical_permittivity": 3.891}, "standard_errors_of_sampling": {"electron_barrier_ev": null, "hole_barrier_ev": null, "insulator_gap_ev": 0.112, "density_g_cm3": 0.022, "optical_permittivity": 0.022}, "tests_of_the_structures": {"stacks": {"calculated": 10, "passed": 2, "partly_crystallised": 8}, "cells_of_the_glass": {"calculated": 6, "passed": 4, "partly_crystallised": 2}}, "definitions": "The barrier for holes is the channel's valence edge less the insulator's, and that for electrons is the insulator's conduction edge less the channel's. By our own rule, the glass's valence edge passes over one filled level for every 20 anions, which in oxides usually puts it 0.2 to 0.7 eV under the highest, and with nitrogen can put it further. Its conduction edge passes over up to as many empty levels that are spread over fewer than ten atoms.", "notes_on_the_results": {"why_null": "Values of percent_of_stacks_with_a_gap, electron_barrier_ev and hole_barrier_ev that aren't known to be sound are left out."}, "run_times": ["r²SCAN and HSE06 on the channel's crystal in our DFT code (8 atoms): 8 s on 16 vCPUs (Intel Xeon).", "melt, quench and vibrations of the glass with PET-MAD, 6 runs (102 atoms): 833 to 969 s each on 4 vCPUs (Intel Xeon).", "r²SCAN relaxation of the glass in our DFT code, 6 runs (102 atoms): 126 to 508 s each on 16 vCPUs (AMD EPYC, Intel Xeon).", "levels of the glass in our DFT code, once with HSE06 and twice with dielectric-dependent PBE0, 6 runs (102 atoms): 222 to 388 s each on 16 vCPUs (AMD EPYC, Intel Xeon).", "melt and quench of the insulator on the channel with PET-MAD, 10 runs (272 atoms): 815 to 1,704 s each on 16 vCPUs (AMD EPYC, Intel Xeon).", "r²SCAN relaxation of the stack in our DFT code, 10 runs (368 atoms): 173 to 421 s each on 16 vCPUs (AMD EPYC, Intel Xeon)."]}